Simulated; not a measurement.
{"series": "A free film of a compound in the phase monoclinic (P2₁/c) with (001) faces, 6 layers of cations thick, in a 2×1 cell, at its crystal's own lattice, bare, doped with 1 × (1 La for the host's cation and 1 interstitial H) in the cell", "what_changes": "the compound", "about": "These values are gathered from the members' own records, and the series may have further members that aren't given here. A pair of members is compared in the methods that have both. The methods disagree on it if two put it in opposite orders, each by more than any stated margin, and it's otherwise too close to tell if one is within that margin. Signs are counted likewise. A percentage is null where the mean size is within the margin. Agreement between methods doesn't show that they're right.", "quantities": [{"quantity": "the segregation energy from the second to the top layer, in eV for each atom of the first-named dopant", "methods_and_checks": ["Single points, in VASP unless another code is named, on r²SCAN+rVV10 structures that the learned potential PET-MAD searched, at 0 K with static nuclei. One-shot HSE06 is HSE06's energy and levels on r²SCAN+rVV10's orbitals, without self-consistency. Each member is in the lowest form that was found to keep its phase and its dopants' depth, and their sites in those needn't be alike. r²SCAN+rVV10's segregation energies, against 4 estimated from annealed surfaces (Y in ZrO2 and Al2O3, Ca in MgO and Mg in Al2O3): 143% off on average (our mark is 50%), and 3 are too large in size; 4 of 4 have the right sign. This missed our marks. Their trends across dopants, and the solution energies, are unchecked. A search with twice the effort, from another seed, found a lower form, by over 0.05 eV a cell, in 3 of 35 of the dopants' depths that keep their phase. The largest gain was 1.05 eV a cell, or 70% of their mean solution energy."], "members": [{"member": "HfO2", "note": "Its record lists doubts.", "r²SCAN+rVV10": -2.052, "r²SCAN": -2.033, "PBEsol": -1.753, "LDA": -1.803, "one-shot HSE06": -1.93}, {"member": "ZrO2", "note": "Its record lists doubts.", "r²SCAN+rVV10": -1.379, "r²SCAN": -1.402, "PBEsol": -1.151, "LDA": -1.142, "one-shot HSE06": -1.364}, {"member": "Hf0.5Zr0.5O2", "note": "Its record lists doubts.", "r²SCAN+rVV10": -1.642, "r²SCAN": -1.614, "PBEsol": -1.386, "LDA": -1.389, "one-shot HSE06": -1.492}], "agreement": {"margin": 0.03, "all methods": {"on_each_member's_sign": {"agree": 3, "disagree": 0}, "on_each_pair's_order": {"agree": 3, "disagree": 0}}, "r²SCAN against r²SCAN+rVV10": {"on_each_member's_sign": {"agree": 3, "disagree": 0}, "on_each_pair's_order": {"agree": 3, "disagree": 0}, "mean_difference": 0.008, "mean_absolute_difference_as_percent_of_the_mean_size": 1.4, "mean_absolute_difference_in_changes_between_members_as_percent_of_their_mean_size": 7.6}, "PBEsol against r²SCAN+rVV10": {"on_each_member's_sign": {"agree": 3, "disagree": 0}, "on_each_pair's_order": {"agree": 3, "disagree": 0}, "mean_difference": 0.261, "mean_absolute_difference_as_percent_of_the_mean_size": 15.4, "mean_absolute_difference_in_changes_between_members_as_percent_of_their_mean_size": 10.5}, "LDA against r²SCAN+rVV10": {"on_each_member's_sign": {"agree": 3, "disagree": 0}, "on_each_pair's_order": {"agree": 3, "disagree": 0}, "mean_difference": 0.246, "mean_absolute_difference_as_percent_of_the_mean_size": 14.6, "mean_absolute_difference_in_changes_between_members_as_percent_of_their_mean_size": 2.4}, "one-shot HSE06 against r²SCAN+rVV10": {"on_each_member's_sign": {"agree": 3, "disagree": 0}, "on_each_pair's_order": {"agree": 3, "disagree": 0}, "mean_difference": 0.0957, "mean_absolute_difference_as_percent_of_the_mean_size": 5.7, "mean_absolute_difference_in_changes_between_members_as_percent_of_their_mean_size": 20.1}}}, {"quantity": "the solution energy in the top layer, against the dopants' and the host's own compounds and free H2O at 0 K, in eV for each atom of the first-named dopant", "methods_and_checks": ["Single points, in VASP unless another code is named, on r²SCAN+rVV10 structures that the learned potential PET-MAD searched, at 0 K with static nuclei. One-shot HSE06 is HSE06's energy and levels on r²SCAN+rVV10's orbitals, without self-consistency. Each member is in the lowest form that was found to keep its phase and its dopants' depth, and their sites in those needn't be alike. r²SCAN+rVV10's segregation energies, against 4 estimated from annealed surfaces (Y in ZrO2 and Al2O3, Ca in MgO and Mg in Al2O3): 143% off on average (our mark is 50%), and 3 are too large in size; 4 of 4 have the right sign. This missed our marks. Their trends across dopants, and the solution energies, are unchecked. A search with twice the effort, from another seed, found a lower form, by over 0.05 eV a cell, in 3 of 35 of the dopants' depths that keep their phase. The largest gain was 1.05 eV a cell, or 70% of their mean solution energy."], "members": [{"member": "HfO2", "note": "Its record lists doubts.", "r²SCAN+rVV10": -2.584, "r²SCAN": -2.445, "PBEsol": -2.334, "LDA": -2.723, "one-shot HSE06": -2.348}, {"member": "ZrO2", "note": "Its record lists doubts.", "r²SCAN+rVV10": -2.139, "r²SCAN": -2.038, "PBEsol": -1.864, "LDA": -2.198, "one-shot HSE06": -1.957}, {"member": "Hf0.5Zr0.5O2", "note": "Its record lists doubts.", "r²SCAN+rVV10": -2.4, "r²SCAN": -2.233, "PBEsol": -2.206, "LDA": -2.607, "one-shot HSE06": -2.141}], "agreement": {"margin": 0.03, "all methods": {"on_each_member's_sign": {"agree": 3, "disagree": 0}, "on_each_pair's_order": {"agree": 3, "disagree": 0}}, "r²SCAN against r²SCAN+rVV10": {"on_each_member's_sign": {"agree": 3, "disagree": 0}, "on_each_pair's_order": {"agree": 3, "disagree": 0}, "mean_difference": 0.136, "mean_absolute_difference_as_percent_of_the_mean_size": 5.7, "mean_absolute_difference_in_changes_between_members_as_percent_of_their_mean_size": 14.8}, "PBEsol against r²SCAN+rVV10": {"on_each_member's_sign": {"agree": 3, "disagree": 0}, "on_each_pair's_order": {"agree": 3, "disagree": 0}, "mean_difference": 0.24, "mean_absolute_difference_as_percent_of_the_mean_size": 10.1, "mean_absolute_difference_in_changes_between_members_as_percent_of_their_mean_size": 18.2}, "LDA against r²SCAN+rVV10": {"on_each_member's_sign": {"agree": 3, "disagree": 0}, "on_each_pair's_order": {"agree": 3, "disagree": 0}, "mean_difference": -0.135, "mean_absolute_difference_as_percent_of_the_mean_size": 5.7, "mean_absolute_difference_in_changes_between_members_as_percent_of_their_mean_size": 33.3}, "one-shot HSE06 against r²SCAN+rVV10": {"on_each_member's_sign": {"agree": 3, "disagree": 0}, "on_each_pair's_order": {"agree": 3, "disagree": 0}, "mean_difference": 0.226, "mean_absolute_difference_as_percent_of_the_mean_size": 9.5, "mean_absolute_difference_in_changes_between_members_as_percent_of_their_mean_size": 17.3}}}, {"quantity": "the segregation energy from the middle to the top layer, in eV for each atom of the first-named dopant", "methods_and_checks": ["Single points, in VASP unless another code is named, on r²SCAN+rVV10 structures that the learned potential PET-MAD searched, at 0 K with static nuclei. One-shot HSE06 is HSE06's energy and levels on r²SCAN+rVV10's orbitals, without self-consistency. Each member is in the lowest form that was found to keep its phase and its dopants' depth, and their sites in those needn't be alike. r²SCAN+rVV10's segregation energies, against 4 estimated from annealed surfaces (Y in ZrO2 and Al2O3, Ca in MgO and Mg in Al2O3): 143% off on average (our mark is 50%), and 3 are too large in size; 4 of 4 have the right sign. This missed our marks. Their trends across dopants, and the solution energies, are unchecked. A search with twice the effort, from another seed, found a lower form, by over 0.05 eV a cell, in 3 of 35 of the dopants' depths that keep their phase. The largest gain was 1.05 eV a cell, or 70% of their mean solution energy."], "members": [{"member": "ZrO2", "note": "Its record lists doubts.", "r²SCAN+rVV10": -2.298, "r²SCAN": -2.331, "PBEsol": -2.03, "LDA": -2.024, "one-shot HSE06": -2.321}, {"member": "Hf0.5Zr0.5O2", "note": "Its record lists doubts.", "r²SCAN+rVV10": -2.7, "r²SCAN": -2.654, "PBEsol": -2.53, "LDA": -2.639, "one-shot HSE06": -2.643}], "agreement": {"margin": 0.03, "all methods": {"on_each_member's_sign": {"agree": 2, "disagree": 0}, "on_each_pair's_order": {"agree": 1, "disagree": 0}}, "r²SCAN against r²SCAN+rVV10": {"on_each_member's_sign": {"agree": 2, "disagree": 0}, "on_each_pair's_order": {"agree": 1, "disagree": 0}, "mean_difference": 0.0065, "mean_absolute_difference_as_percent_of_the_mean_size": 1.6, "mean_absolute_difference_in_changes_between_members_as_percent_of_their_mean_size": 19.7}, "PBEsol against r²SCAN+rVV10": {"on_each_member's_sign": {"agree": 2, "disagree": 0}, "on_each_pair's_order": {"agree": 1, "disagree": 0}, "mean_difference": 0.219, "mean_absolute_difference_as_percent_of_the_mean_size": 8.8, "mean_absolute_difference_in_changes_between_members_as_percent_of_their_mean_size": 24.4}, "LDA against r²SCAN+rVV10": {"on_each_member's_sign": {"agree": 2, "disagree": 0}, "on_each_pair's_order": {"agree": 1, "disagree": 0}, "mean_difference": 0.168, "mean_absolute_difference_as_percent_of_the_mean_size": 6.7, "mean_absolute_difference_in_changes_between_members_as_percent_of_their_mean_size": 53.0}, "one-shot HSE06 against r²SCAN+rVV10": {"on_each_member's_sign": {"agree": 2, "disagree": 0}, "on_each_pair's_order": {"agree": 1, "disagree": 0}, "mean_difference": 0.017, "mean_absolute_difference_as_percent_of_the_mean_size": 1.6, "mean_absolute_difference_in_changes_between_members_as_percent_of_their_mean_size": 19.9}}}, {"quantity": "the segregation energy from the middle to the second layer, in eV for each atom of the first-named dopant", "methods_and_checks": ["Single points, in VASP unless another code is named, on r²SCAN+rVV10 structures that the learned potential PET-MAD searched, at 0 K with static nuclei. One-shot HSE06 is HSE06's energy and levels on r²SCAN+rVV10's orbitals, without self-consistency. Each member is in the lowest form that was found to keep its phase and its dopants' depth, and their sites in those needn't be alike. r²SCAN+rVV10's segregation energies, against 4 estimated from annealed surfaces (Y in ZrO2 and Al2O3, Ca in MgO and Mg in Al2O3): 143% off on average (our mark is 50%), and 3 are too large in size; 4 of 4 have the right sign. This missed our marks. Their trends across dopants, and the solution energies, are unchecked. A search with twice the effort, from another seed, found a lower form, by over 0.05 eV a cell, in 3 of 35 of the dopants' depths that keep their phase. The largest gain was 1.05 eV a cell, or 70% of their mean solution energy."], "members": [{"member": "ZrO2", "note": "Its record lists doubts.", "r²SCAN+rVV10": -0.919, "r²SCAN": -0.929, "PBEsol": -0.879, "LDA": -0.881, "one-shot HSE06": -0.957}, {"member": "Hf0.5Zr0.5O2", "note": "Its record lists doubts.", "r²SCAN+rVV10": -1.058, "r²SCAN": -1.04, "PBEsol": -1.144, "LDA": -1.25, "one-shot HSE06": -1.151}], "agreement": {"margin": 0.03, "all methods": {"on_each_member's_sign": {"agree": 2, "disagree": 0}, "on_each_pair's_order": {"agree": 1, "disagree": 0}}, "r²SCAN against r²SCAN+rVV10": {"on_each_member's_sign": {"agree": 2, "disagree": 0}, "on_each_pair's_order": {"agree": 1, "disagree": 0}, "mean_difference": 0.004, "mean_absolute_difference_as_percent_of_the_mean_size": 1.4, "mean_absolute_difference_in_changes_between_members_as_percent_of_their_mean_size": 20.1}, "PBEsol against r²SCAN+rVV10": {"on_each_member's_sign": {"agree": 2, "disagree": 0}, "on_each_pair's_order": {"agree": 1, "disagree": 0}, "mean_difference": -0.023, "mean_absolute_difference_as_percent_of_the_mean_size": 6.4, "mean_absolute_difference_in_changes_between_members_as_percent_of_their_mean_size": 90.6}, "LDA against r²SCAN+rVV10": {"on_each_member's_sign": {"agree": 2, "disagree": 0}, "on_each_pair's_order": {"agree": 1, "disagree": 0}, "mean_difference": -0.077, "mean_absolute_difference_as_percent_of_the_mean_size": 11.6, "mean_absolute_difference_in_changes_between_members_as_percent_of_their_mean_size": 165.5}, "one-shot HSE06 against r²SCAN+rVV10": {"on_each_member's_sign": {"agree": 2, "disagree": 0}, "on_each_pair's_order": {"agree": 1, "disagree": 0}, "mean_difference": -0.0655, "mean_absolute_difference_as_percent_of_the_mean_size": 6.6, "mean_absolute_difference_in_changes_between_members_as_percent_of_their_mean_size": 39.6}}}, {"quantity": "the solution energy in the middle, against the dopants' and the host's own compounds and free H2O at 0 K, in eV for each atom of the first-named dopant", "methods_and_checks": ["Single points, in VASP unless another code is named, on r²SCAN+rVV10 structures that the learned potential PET-MAD searched, at 0 K with static nuclei. One-shot HSE06 is HSE06's energy and levels on r²SCAN+rVV10's orbitals, without self-consistency. Each member is in the lowest form that was found to keep its phase and its dopants' depth, and their sites in those needn't be alike. r²SCAN+rVV10's segregation energies, against 4 estimated from annealed surfaces (Y in ZrO2 and Al2O3, Ca in MgO and Mg in Al2O3): 143% off on average (our mark is 50%), and 3 are too large in size; 4 of 4 have the right sign. This missed our marks. Their trends across dopants, and the solution energies, are unchecked. A search with twice the effort, from another seed, found a lower form, by over 0.05 eV a cell, in 3 of 35 of the dopants' depths that keep their phase. The largest gain was 1.05 eV a cell, or 70% of their mean solution energy."], "members": [{"member": "ZrO2", "note": "Its record lists doubts.", "r²SCAN+rVV10": 0.159, "r²SCAN": 0.293, "PBEsol": 0.166, "LDA": -0.174, "one-shot HSE06": 0.364}, {"member": "Hf0.5Zr0.5O2", "note": "Its record lists doubts.", "r²SCAN+rVV10": 0.299, "r²SCAN": 0.421, "PBEsol": 0.324, "LDA": 0.032, "one-shot HSE06": 0.502}], "agreement": {"margin": 0.03, "all methods": {"on_each_member's_sign": {"agree": 1, "disagree": 1}, "on_each_pair's_order": {"agree": 1, "disagree": 0}}, "r²SCAN against r²SCAN+rVV10": {"on_each_member's_sign": {"agree": 2, "disagree": 0}, "on_each_pair's_order": {"agree": 1, "disagree": 0}, "mean_difference": 0.128, "mean_absolute_difference_as_percent_of_the_mean_size": 55.9, "mean_absolute_difference_in_changes_between_members_as_percent_of_their_mean_size": 8.6}, "PBEsol against r²SCAN+rVV10": {"on_each_member's_sign": {"agree": 2, "disagree": 0}, "on_each_pair's_order": {"agree": 1, "disagree": 0}, "mean_difference": 0.016, "mean_absolute_difference_as_percent_of_the_mean_size": 7.0, "mean_absolute_difference_in_changes_between_members_as_percent_of_their_mean_size": 12.9}, "LDA against r²SCAN+rVV10": {"on_each_member's_sign": {"agree": 1, "disagree": 1}, "on_each_pair's_order": {"agree": 1, "disagree": 0}, "mean_difference": -0.3, "mean_absolute_difference_as_percent_of_the_mean_size": 131.0, "mean_absolute_difference_in_changes_between_members_as_percent_of_their_mean_size": 47.1}, "one-shot HSE06 against r²SCAN+rVV10": {"on_each_member's_sign": {"agree": 2, "disagree": 0}, "on_each_pair's_order": {"agree": 1, "disagree": 0}, "mean_difference": 0.204, "mean_absolute_difference_as_percent_of_the_mean_size": 89.1, "mean_absolute_difference_in_changes_between_members_as_percent_of_their_mean_size": 1.4}}}]}